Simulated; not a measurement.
{"formula": "LaMgGa", "space_group": "P-62m", "property": "Seebeck coefficient against doping and temperature", "of": {"carriers": "electrons"}, "method": {"name": "Boltzmann equation at a constant relaxation time, on r²SCAN's bands with spin–orbit coupling", "program": "The DFT code and BoltzTraP2 26.3.1", "known_error": "In our tests on six undoped semimetals at 300 K, it had the wrong sign in four, and missed the measured coefficients by 9 to 177 μV/K. In later tests with the DFT code on ScAs and WSi₂, whose bands overlap by over 1 eV, it had the right signs, and missed their small coefficients by up to 7 μV/K. Our only test on a doped crystal whose bands overlap by over 0.1 eV in r²SCAN was Cu₃SbSe₄, which is really a semiconductor, and there it missed measured coefficients by up to 340 μV/K."}, "notes": ["BoltzTraP2 interpolated the bands from 468 k-points that symmetry leaves distinct, and misses further points near the edges by about 2 meV.", "Each mass is that of one parabolic band with as many electrons and the same conductivity or Seebeck coefficient. Those are of the electrons alone, and count the undoped crystal's own among them.", "The values without an axis are for grains of all orientations side by side.", "While one sign of carrier conducts, the coefficient depends on how the relaxation time changes with energy, and not on its length. The second set of values has scattering in proportion to the density of states, which in doped crystals missed measurements by more, nearly always falling short, and sometimes had the wrong sign. Among undoped semimetals it had the measured sign in CoSi, NbP, NbAs, TaAs and ScAs, but on r²SCAN's bands not in Fe₂VAl.", "Doping only moves the Fermi level in the static crystal's bands, which is crude at 10²¹ per cm³. Phonon drag and polarons are left out, and whether the crystal can be so doped or so heated isn't calculated."], "caution": "Some of these results are doubtful; see the notes after them.", "structure": {"cell": {"a": 7.582, "c": 4.63}, "sites": [["La", "3f", 0.4234, 0, 0], ["Mg", "3g", 0.7589, 0, 0.5], ["Ga", "1a", 0, 0, 0], ["Ga", "2d", "1/3", "2/3", 0.5]], "relaxed_in": "r²SCAN", "starting_structure": "a measured one from the Crystallography Open Database"}, "values": {"net_doping_per_cm3": [1e+18, 1e+19, 1e+20, 1e+21], "seebeck_coefficient_microvolt_per_K": {"300 K": [-25, -26, -34, -45], "600 K": [-19, -20, -31, -65], "900 K": [-9, -10, -17, -60]}, "seebeck_coefficient_with_scattering_by_density_of_states_microvolt_per_K": {"300 K": [18, 18, 20, 7], "600 K": [16, 17, 19, 20], "900 K": [12, 12, 14, 20]}, "seebeck_coefficient_by_axis_microvolt_per_K": {"a": {"300 K": [0, -1, -10, -64], "600 K": [-5, -6, -18, -84], "900 K": [-14, -14, -22, -75]}, "c": {"300 K": [-48, -49, -53, -32], "600 K": [-32, -33, -43, -50], "900 K": [-5, -6, -13, -45]}}, "conductivity_over_relaxation_time_1e18_per_ohm_m_s": {"300 K": [23, 23, 25, 46], "600 K": [28, 28, 29, 44], "900 K": [36, 36, 36, 44]}, "conductivity_over_relaxation_time_by_axis_1e18_per_ohm_m_s": {"a": {"300 K": [16, 16, 16, 28], "600 K": [21, 21, 21, 30], "900 K": [26, 26, 27, 33]}, "c": {"300 K": [36, 36, 41, 82], "600 K": [44, 44, 46, 71], "900 K": [55, 55, 55, 67]}}, "undoped_seebeck_coefficient_microvolt_per_K": {"300 K": -25, "600 K": -19, "900 K": -9}, "undoped_seebeck_coefficient_with_scattering_by_density_of_states_microvolt_per_K": {"300 K": 18, "600 K": 16, "900 K": 12}, "undoped_seebeck_coefficient_by_axis_microvolt_per_K": {"a": {"300 K": 0, "600 K": -5, "900 K": -13}, "c": {"300 K": -48, "600 K": -32, "900 K": -5}}, "undoped_conductivity_over_relaxation_time_1e18_per_ohm_m_s": {"300 K": 23, "600 K": 28, "900 K": 36}, "undoped_conductivity_over_relaxation_time_by_axis_1e18_per_ohm_m_s": {"a": {"300 K": 16, "600 K": 21, "900 K": 26}, "c": {"300 K": 36, "600 K": 44, "900 K": 55}}, "undoped_carriers_of_each_sign_per_cm3": {"300 K": 1.7e+20, "600 K": 2.7e+20, "900 K": 4.7e+20}, "fermi_level_above_the_conduction_band_bottom_eV": {"300 K": [0.11, 0.12, 0.13, 0.23], "600 K": [0.1, 0.1, 0.11, 0.21], "900 K": [0.09, 0.09, 0.1, 0.19]}, "conductivity_mass_in_electron_masses": {"300 K": [0.35, 0.36, 0.4, 0.68], "600 K": [0.53, 0.53, 0.56, 0.79], "900 K": [0.76, 0.76, 0.77, 0.95]}, "seebeck_mass_in_electron_masses": {"300 K": [0.99, 1.0, 1.1, 1.9], "600 K": [1.4, 1.4, 1.4, 1.8], "900 K": [1.6, 1.6, 1.6, 1.7]}, "highest_power_factor_over_relaxation_time_1e10_W_per_m_K2_s": {"300 K": 9.4, "600 K": 19, "900 K": 16}, "doping_at_that_power_factor_per_cm3": {"300 K": 1e+21, "600 K": 1e+21, "900 K": 1e+21}, "seebeck_coefficient_at_that_power_factor_microvolt_per_K": {"300 K": -46, "600 K": -65, "900 K": -60}, "overlap_of_these_bands_eV": 0.35}, "ground_state": {"method": "r²SCAN", "program": "dft", "energy_above_hull_meV_per_atom": 0, "magnetic_order": "none"}, "notes_on_the_results": {"notes": ["The undoped crystal's own electrons and holes change the coefficient by 10 μV/K or more up to 10²¹ per cm³ at 300 K, up to 10²¹ at 600 K and up to 10²¹ at 900 K, and the second set's often at heavier doping and lower temperature too. Those values hang on the overlap, and on giving electrons and holes the same relaxation time. r²SCAN can close a real gap. HSE06 gives these bands no gap.", "The bands have an overlap of 0.35 eV, against an overlap of 0.37 eV without spin–orbit coupling. A narrow gap or an overlap can change much with the method, and these results with it. r²SCAN puts empty f bands too low and filled ones too high, so these results would be unreliable if the narrow f bands of La lay near a band edge, which this calculation doesn't tell.", "Within 0.3 eV of their bottom, the conduction bands have minima at a point near k = (0.2, 0.2, 0) (6 valleys), at a point near k = (0.5, 0, 0.25) (6 valleys, with one spin, 0.17 eV higher), at a point near k = (0.5, 0, 0.25) (6 valleys, with one spin, 0.18 eV higher) and at M (3 valleys, 0.20 eV higher). Here k is in the reciprocal axes of the conventional cell. Valleys with a barrier of under 15 meV between them count as one. Where the coupling parts the spins, a valley that is named for a point may lie beside it.", "If the real crystal has a gap, even HSE06 may leave it too narrow or closed, since the structure was relaxed without one, which can move the bonds that set it.", "The undoped values hang on the overlap, and the coefficient above all on the assumption that electrons and holes have the same relaxation time. At 300, 600 and 900 K the two sets disagree even in its sign, so the bands alone don't settle it.", "The highest power factor is sought among the dopings of 10¹⁷ to 10²¹ per cm³ that give the coefficient the carriers' own sign, and leave the Fermi level within 0.5 eV of the overlap. At 600 and 900 K it is still rising at one of those limits. At 300, 600 and 900 K its coefficient is under 100 μV/K in size, so the carriers' own conduction of heat would leave a poor thermoelectric."]}, "run_times": {"this_property": ["r²SCAN+SOC single point with band energies, 4 runs (9 atoms, 324 k-points): from 33 s (bands at 25 k-points) to 3.5 min (bands at 246 k-points) on 16 vCPUs (AMD EPYC), summing to 6.3 min.", "BoltzTraP2, band interpolation and Boltzmann transport (9 atoms, 26 bands, 468 irreducible k-points): 27 s on 4 vCPUs (AMD EPYC).", "BoltzTraP2, band interpolation and search for valleys (9 atoms, 26 bands, 468 irreducible k-points): 18 s on 4 vCPUs (AMD EPYC).", "Together these used 1.7 vCPU-hours."]}}